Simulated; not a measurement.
{"formula": "YFeGa3", "space_group": "Pm-3m", "property": "relaxed structure and formation energy", "method": {"name": "r²SCAN", "program": "dft", "known_error": "On magnetic metals in our tests, it missed measured formation enthalpies by 0.08 eV per atom and volumes by 2% on average. Its competing phases and elements may have used any of our builds. Put on one zero, their energies agreed within 0.13 meV per atom in nine of ten, but about one magnetic run in fifty ended in another state."}, "notes": ["A learned potential took the relaxation's first steps, and DFT finished it. No distortion of lower symmetry was looked for, except any that an order of spins or orbitals brings, so the crystal may be unstable against one.", "The hull is built from a list of measured and predicted phases of these elements, in the same method. Most of those were relaxed by a learned potential and then loosely by DFT, which in a few left the potential's cell as it was.", "In our tests the cohesive energies of 22 transition metals missed by 0.4 eV per atom on average, and a compound carries its elements' errors in proportion.", "The states at the Fermi level are averaged over about 0.1 eV.", "A label such as Ga1 counts that element's sites, in the structure's order.", "The formation energy is relative to hcp Y (ferromagnetic in r²SCAN, unlike the real metal; the moments lower that metal by about 40 meV per Y atom), ferromagnetic bcc Fe and α-Ga.", "Our list of phases has no other structure of this formula, so none was compared.", "r²SCAN puts the magnetic metals Cr, Fe and Co too low in energy beside many of their compounds, so one that has been made can seem unstable, most of all where that element is among its competing phases. In our tests, the formation energies of CoSb, Co₂P, Zr₂Co, HfCo₂, FeGe, FeSi and Cr₃Si lay about 0.1 to 0.2 eV per atom above measured ones, but those of Pt's alloys with Cr or Fe (CrPt₃, FePt, FePt₃ and Fe₃Pt) lay about as far below.", "r²SCAN can give a metal moments that are too large, or that the real one lacks, and can choose the wrong order."], "caution": "Some of these results are doubtful; see the notes after them.", "values": {"formation_energy_eV_per_atom": -0.412, "energy_above_hull_meV_per_atom": 100, "cohesive_energy_eV_per_atom": 3.87, "band_gap_eV": 0.0, "states_at_fermi_level_per_eV_per_atom": 0.43, "unenhanced_sommerfeld_coefficient_mJ_per_K2_per_mol_of_atoms": 1.02, "density_g_per_cm3": 6.82, "volume_Å3_per_atom": 17.24, "magnetic_order": "antiferromagnetic", "kind_of_order_is_decided_in_this_method": true, "net_moment_μB_per_formula_unit": 0.0, "dimensions_of_bonding": 3, "is_polar": false, "nearest_neighbours_Å": {"Ga–Ga": 2.63, "Fe–Ga": 2.64, "Y–Ga": 2.95}, "neighbours": {"Y": "10 Ga (8 at 2.95 and 2 at 3.19 Å) and 4 Fe at 3.19 Å", "Fe": "8 Ga at 2.64 Å and 4 Y at 3.19 Å [cuboctahedron]", "Ga1": "6 Y at 3.19 Å and 8 Ga at 3.24 Å", "Ga2": "4 Ga (3 at 2.63 and 1 at 3.24 Å), 3 Fe at 2.64 Å and 3 Y at 2.95 Å"}, "lowest_mixture_of_other_formulas": [{"formula": "YFe5Ga7", "space_group": "Imm2", "share_of_atoms": 0.52, "formation_energy_eV_per_atom": -0.271, "structure_is_from": "Alexandria"}, {"formula": "YGa2", "space_group": "P6/mmm", "share_of_atoms": 0.48, "formation_energy_eV_per_atom": -0.773, "structure_is_from": "the Materials Project"}], "energy_above_that_mixture_meV_per_atom": 100}, "structure": {"cell": {"a": 6.371}, "sites": [["Y", "3c", 0, 0.5, 0.5], ["Fe", "3d", 0.5, 0, 0], ["Ga", "1b", 0.5, 0.5, 0.5], ["Ga", "8g", 0.2067, 0.2067, 0.2067]], "relaxed_in": "r²SCAN", "before_relaxation": {"source": "a guess, made by putting other elements into another crystal's structure, and relaxing or resizing it with learned potentials", "space_group": "Pm-3m", "cell": {"a": 6.368}, "sites": [["Y", "3c", 0, 0.5, 0.5], ["Fe", "3d", 0.5, 0, 0], ["Ga", "1b", 0.5, 0.5, 0.5], ["Ga", "8g", 0.2059, 0.2059, 0.2059]]}}, "notes_on_the_results": {"notes": ["The relaxed crystal is itself among the listed phases, one built by analogy with a form of YRuGa₃.", "A non-collinear magnetic order, of which none was calculated, is likely to be lower.", "In its magnetic order, a distortion shifts atoms by up to 0.05 Å, which is averaged out in the structure that is given."]}, "run_times": {"relaxation_and_ground_state": ["The learned potential PET-OMat, first guess at the structure, which DFT may not use (15 atoms): 11 s on 4 vCPUs (AMD EPYC).", "r²SCAN single point, 4 runs (15 atoms): from 7 s (256 k-points, light settings) to 30 s (256 k-points, spin-polarised, light settings) on 4 vCPUs, summing to 83 s.", "r²SCAN single point, 10 runs (spin-polarised): from 7 s (15 atoms, 256 k-points, light settings) to 63 s (30 atoms, 216 k-points) on 16 vCPUs, summing to 4.7 min.", "r²SCAN relaxation, 3 runs (spin-polarised): from 9 s (15 atoms, 256 k-points, 5 steps) to 67 s (30 atoms, 64 k-points, 5 steps) on 16 vCPUs, summing to 88 s.", "r²SCAN single point with band energies (30 atoms, 216 k-points, bands at 70 k-points, spin-polarised): 89 s on 16 vCPUs (AMD EPYC).", "Together these used 2.1 vCPU-hours."]}}